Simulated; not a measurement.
{"formula": "Si2ON2", "space_group": "Cmc2_1", "property": "point defect", "of": {"defect": "Cu on Si's site"}, "method": {"name": "r²SCAN supercell at one k-point, searched from several starting structures in PBEsol, corrected for its size, and set against HSE06's band edges, with the energies of the states that are stable or nearly so from a larger supercell of 160 atoms", "program": "VASP 6.6.1, with our DFT code for the band edges and the permittivity, and pydefect 0.10.1 for the correction", "known_error": "Twenty-nine levels of Ti to Cu, nearly all in tetrahedral semiconductors, were 0.2 eV from measured ones on average, but both in gaps of over 3.5 eV were 0.8 too high; formation energies were 0.5 eV off for Schottky and Frenkel pairs, nearly all in halides, and a like calculation of neutral oxygen vacancies was 0.8 eV off; those tests had no larger supercell. This method failed a later check on 3d metals on a host atom's site, though it would have passed without the cases in Ge. It missed 8 of 35 measured levels, and we allowed at most a fifth. With each missed one put at a band edge, it was off by 19% of the gap on average, and a guess of mid-gap by 23%. That leaves out 10 more, which it hadn't been run for. Of the 19 in hosts other than Ge it missed 1, and was off by 10%, against that guess's 24%."}, "notes": ["Charges from +1 to −3 were calculated, in a supercell of 80 atoms whose images lie 10.5 Å apart. There, at one mean-value k-point, away from Γ, VASP relaxed 35 defect structures with PBEsol, and then, with r²SCAN, the best at each charge that the defect held. A relaxation stops, often at its first step in the second functional, once it is predicted to gain under 4 meV more in the first or 8 meV in the second, and that gain is counted. One that runs out of steps may have up to 50 meV left. The size correction (after Kumagai and Oba) uses a static permittivity of 5.3 to 6.4 by axis.", "The remaining notes are on the crystal's structure and ground state.", "The gap in r²SCAN is typically 20 to 30% too narrow, by our tests."], "caution": "Some of these results are doubtful; see the notes after them.", "values": {"host_band_gap_eV": 6.61, "stable_charges": [1, 0, -1, -2, -3], "transition_levels": [{"charges": "+1/0", "above_valence_band_eV": 0.48, "below_conduction_band_eV": 6.12}, {"charges": "0/-1", "above_valence_band_eV": 1.67, "below_conduction_band_eV": 4.94}, {"charges": "-1/-2", "above_valence_band_eV": 3.13, "below_conduction_band_eV": 3.48}, {"charges": "-2/-3", "above_valence_band_eV": 5.53, "below_conduction_band_eV": 1.08}], "formation_energy_with_fermi_level_at_valence_band_top_eV": {"+1": 6.53, "0": 7.01, "-1": 8.68, "-2": 11.8, "-3": 17.33}, "formation_energy_with_fermi_level_in_mid_gap_eV": 5.2, "growth_for_these_energies": {"favours_the_defect": "most", "chemical_potentials_from_elements_at_0_K_eV": {"Cu": 0.0, "Si": -1.71}, "in_equilibrium_with": ["elemental Cu", "N₂ gas at 1000 K and 1 bar", "solid SiO₂ from the Materials Project"]}, "unpaired_electrons": {"+1": 2, "0": 3, "-1": 2, "-2": 1, "-3": 0}, "capture_of_a_carrier": {"charge_before": -1, "captures": "electron", "zero_phonon_line_eV": 3.48, "relaxation_energy_eV": 0.66, "mean_phonon_energy_meV": 105, "huang_rhys_factor": 6.3, "classical_barrier_to_nonradiative_capture_eV": 3.0, "emission_peak_if_radiative_eV": 2.82, "emission_width_at_300_K_eV": 0.63}}, "structure": {"cell": {"a": 8.885, "b": 5.501, "c": 4.856}, "sites": [["Si", "8b", 0.1768, 0.1506, 0], ["O", "4a", 0, 0.2108, 0.0513], ["N", "8b", 0.2183, 0.1241, 0.6552]], "relaxed_in": "r²SCAN", "starting_structure": "a measured one from the Crystallography Open Database"}, "ground_state": {"method": "r²SCAN", "program": "our DFT code", "energy_above_hull_meV_per_atom": 0, "magnetic_order": "none"}, "notes_on_the_results": {"notes": ["Aligned by the mean electrostatic potential, HSE06's valence-band top lies 0.71 eV below r²SCAN's, and its conduction-band bottom 0.27 eV above r²SCAN's, whose gap is 5.63 eV with the supercell's settings. Unless it is said below, a deep level stays put while those edges move, so its depth changes by that edge's shift.", "With r²SCAN, VASP also relaxed the states that are stable or nearly so in a larger supercell, of 160 atoms whose images lie 13.2 Å apart, and corrected them likewise. That changed their energies by −0.09 eV at +1, −0.04 eV at 0, −0.04 eV at −1, −0.12 eV at −2 and −0.27 eV at −3. The results include those changes, while the structures, the relaxation that follows a capture and any other state's energy are the first cell's. Counting from the valence-band top, the first cell alone gave (+1/0) at 0.43 eV; (0/−1) at 1.67 eV; (−1/−2) at 3.20 eV; (−2/−3) at 5.68 eV. A still larger cell might move (−2/−3) and the formation energy by up to as much again, either way.", "At a charge of −3, it has 3 N at 1.93 to 2.00 Å and 1 O at 2.03 Å, where Si had 1 O at 1.62 Å and 3 N at 1.72 Å. At a charge of −2, with one unpaired electron and 71% of the atoms' spin on one Cu, it has 1 O at 1.85 Å and 3 N at 1.88 to 2.01 Å, where Si had 1 O at 1.62 Å and 3 N at 1.72 Å. At a charge of −1, with two unpaired electrons and 52% of the atoms' spin on one Cu, it has 1 O at 1.83 Å and 3 N at 1.88 to 1.92 Å, where Si had 1 O at 1.62 Å and 3 N at 1.72 Å. At a charge of 0, with three unpaired electrons and 38% of the atoms' spin on one Cu, it has 1 O at 1.80 Å and 3 N at 1.87 Å, where Si had 1 O at 1.62 Å and 3 N at 1.72 Å. At a charge of +1, with two unpaired electrons and 69% of the atoms' spin on one Cu and two N, it has 1 O at 1.79 Å and 3 N at 1.86 to 1.89 Å, where Si had 1 O at 1.62 Å and 3 N at 1.72 Å.", "At a charge of −1 the defect can capture an electron from the conduction-band bottom, which frees 3.48 eV. The atoms then move, by 1.2 amu^½ Å in mass-weighted distance, and give 0.66 eV to phonons, so the emission peaks at 2.82 eV. Of that relaxation, 0.29 eV is the correction for the cell's size, mostly for the ions' polarisation beyond it. The motion and its forces are only those within the cell. By the forces that set off that motion, the phonons' mean energy is 105 meV, and so the Huang–Rhys factor is 6.3. That makes the band 0.62 eV wide at half its height in the cold, and 0.63 eV at 300 K. The two states' parabolas cross 3.0 eV up, which is the classical barrier to capture without light. Any error in HSE06's gap passes into these energies. Stiff modes rule the phonons' mean energy, so the Huang–Rhys factor is a lower bound. This isn't the light of a transition within Cu's own d or f shells, which wasn't calculated. The electron is taken from its band's edge, though by this method it first traps itself in this crystal, by perhaps 0.17 eV, which would lower the zero-phonon line by as much. In our tests in GaN, this method's emission peaks were 0.15 to 0.9 eV too low.", "At a charge of +1 at least one starting structure didn't settle, or rearranged the whole cell, and is left out. Where Cu has a partly filled d or f shell, its levels are less sure, since r²SCAN misplaces such a shell.", "N₂ and O₂ are taken as no richer than at 1000 K and 1 bar, and all else is at 0 K. With the Fermi level less than 0.83 eV below the conduction-band bottom its energy is below zero, so it would form until it had pushed the Fermi level back.", "The size correction reaches 3.2 eV in the first supercell, so the energy at a charge of −3 is less sure. The level (+1/0) lies inside r²SCAN's own valence band, and would leave the gap if it moved with that edge to HSE06's. Each charge's spin was chosen at a k-point that splits degenerate levels, and in PBEsol unless another came close there, so a higher one may be the true one. Only the nearest neighbours are listed, so longer bonds may be left out. HSE06 often makes so wide a gap too narrow, by a few tenths of an eV or, in the widest, by over 2 eV, so levels may lie further from one edge or both than is given, and one just inside the true gap may be missed. The edges' error also passes into the formation energies of charged states, and of those with a shallow or localised carrier.", "The functionals r²SCAN and HSE06 agree that this defect can turn positive (a donor level) or negative (an acceptor level), and that it is stable at a charge of +1, 0, −1, −2 and −3. A level counts here however deep it is, and needn't dope the crystal. Of the levels that can be compared, (0/−1) differs most: r²SCAN and HSE06 put it 25% and 17% of the way up their gaps, and differ by 8% of the gap. These results aren't independent: the hybrid starts from r²SCAN's structures and spins and tries no other charge, and r²SCAN takes HSE06's band edges. The defect wasn't calculated in DD-RSH-CAM.", "Across a series of dopants on Si's site in this crystal, r²SCAN, HSE06 and DD-RSH-CAM mostly agree on the trend of the levels that all three give as values. Among 9 dopants, 36 pairs of those levels have the same charges and lie at least 5% of the gap apart in some functional, and all three put 34 of these pairs in the same order. That leaves out any level that one of them doesn't settle, on which they may agree less. On whether a dopant can turn positive, negative, both or neither anywhere in the gap, they agree for 6 of the 7 whose stable charges all three give."]}, "run_times": {"this_property": ["Our DFT code, r²SCAN single point (10 atoms, 72 k-points): 4 s on 4 vCPUs (AMD EPYC).", "Our DFT code, HSE06 single point with band energies (10 atoms, 60 k-points, bands at 2 k-points): 28 s on 16 vCPUs (AMD EPYC).", "Our DFT code, r²SCAN single point with band energies (10 atoms, 180 k-points, bands at 4 k-points): 5 s on 4 vCPUs (AMD EPYC).", "Our DFT code, r²SCAN DFPT Γ-point phonons, permittivity and Born charges with their ground state (10 atoms, 72 k-points, further k-points of its own for the field's response): 14 s on 16 vCPUs (AMD EPYC).", "pydefect, finite-size charge corrections, 41 runs: 1 to 3 s each on 4 vCPUs (AMD EPYC), summing to 91 s.", "Its runs, timed or not, include those on the perfect crystal, and any on an element, but not those behind its hull of competing phases."]}}